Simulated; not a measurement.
{"film": "amorphous InGaZnO₄ (cooled at 270 K/ps)", "defect": "one added H", "series": "Added H atoms in amorphous InGaZnO₄ (cooled at 270 K/ps), from site to site", "method": "Plane-wave PAW DFT in our DFT code, at the one k-point (¼, ¼, ¼) and at the film's own fixed lattice. r²SCAN found the structures, with the middle of a smooth cutoff at 330 eV in the searches and then at 540 eV. HSE06, DD-PBE0 and HISS are single points at those structures, at 510 eV. DD-PBE0 has 1/ε∞ = 0.279 of exact exchange, by the film's calculated ε∞, and HISS is a double range-separated hybrid. An even number of electrons was relaxed without spin, and then tested for a lower magnetic state in r²SCAN, but in the hybrids only at saddles with a narrow gap. \"HSE06, relaxed\" is no single point, but has each structure converged again in HSE06. At each charge DFT relaxed starting structures about the site, and for a full shell that stayed there a learned potential proposed more. The lowest form at the site was taken, which needn't be the lowest in the cell. Where hops were searched, it then settled, step by step, into any lower minimum that it reaches with its electrons kept, either over less than 0.2 eV or, if that minimum is no hop away, by a way no higher than its lowest hop. Values are for the settled form unless they say otherwise. H was searched throughout one sphere, of radius 3.5 Å about an O, so its forms lie at different places. At +1 it's a hydroxyl. At −1 it was searched as H⁻ on metal, and separately as a hydroxyl beside two electrons that metals trap within 4.2 Å of the H, and a level takes the lower of those in each method unless it says otherwise. That second search mostly began by drawing two metals together as the O between them made way. It had no learned potential, hops or settling, so how fast its form arises is unknown, and charge 0 wasn't started from it. A formation energy has the Fermi level at the conduction edge, counts O from ½O₂ and H from ½H₂ at rest, and has Kumagai and Oba's correction for a charge's images. A level (q/q′) is the Fermi level at which those charges tie. Levels are counted from the same method's conduction edge in the perfect cell, with its atoms at rest, so a negative one is in the gap and a positive one in the band. That edge is at Γ, from a 2×2×2 mesh. Electrons that spread over more than a quarter of the atoms are the band's, and give no value. Atoms' shares and charges, lengths and harmonic wavenumbers are r²SCAN's. A free energy adds the ideal gas and three modes for each atom that comes or goes, and no other change in the film's vibrations or edges. To see whether the glass itself had relaxed, each full shell's form was undone, with any missing O put back in the best of up to 25 holes. A form one hop away wasn't, and may include such a gain. It's the end of one of the lowest few hops, and others may end lower. In, Ga and Zn count as bonded to O within 2.65, 2.35 and 2.5 Å, and to H within 2.45, 2.2 and 2.25. A bond to O is broken or made if it passes that by 0.15 Å on both sides. Coordinates are in Å from the O, the vacant site, the H or the middle of two H.", "film's_making": "The film is modelled by 8 cubic, periodic and stoichiometric cells of 168 atoms, with no surface and no hydrogen of their own. A learned potential cooled each from a melt, at 270 K/ps from 1,900 to 700 K, at no pressure. r²SCAN relaxed the cells to zero pressure, though a cube keeps a shear stress of about 1 GPa, and aged them: it put a vacancy (neutral, and +2) or a proton at each O, or a hydride beside each metal atom, relaxed, undid that and relaxed again, and kept any form that was over 0.04 eV lower with no O–O or metal–metal bond. A wider search can still find lower ones. A sputtered or ALD film isn't made so, and its structure may differ.", "known_errors": "At 34 sites r²SCAN's search was repeated with twice the effort and another seed. Of their 60 forms, 49 kept their energy within 0.05 eV. Seven came out lower, by up to 0.4 eV (about 30% of r²SCAN's gap), and four higher, by up to 0.75. Forms in five compositions were relaxed again in cells eight times as large, in r²SCAN at the lower cutoff and with no new search. Some bare vacancies then gave their electrons to the band, and fell by 0.4 to 1.5 eV (30% of r²SCAN's gap or more), so the small cell can hold forms that a film wouldn't. They were all three neutral ones whose filled level lay within 0.3 eV of the conduction edge, three of 13 from there to 0.7, and seven of nine at +1 within 0.6, but none of 13 deeper forms. With electrons kept at the defect, 39 levels moved by 0.05 eV (root mean square; 4% of that gap), and 81 formation energies by 0.06, but 20 others, in which more than five atoms move over 0.5 Å, by 0.18 (15%). At the same structures, 16 r²SCAN levels differed in VASP by 0.04 eV, and 40 formation energies by 0.07 (root mean squares; 3 and 5% of the gap). From each method's conduction edge, 29 levels lay on average 0.57 eV higher in r²SCAN than in the RPA with G₀W₀'s edge, and 0.40 higher in HSE06 (19 and 14% of G₀W₀'s gap). DD-PBE0's and HISS's differed from the RPA's by 2 and 5% of it (root mean squares), though their gaps are 17% wider. Those tests were made before the hydroxyl was searched at −1. With about twice the starts its energy stayed within 0.05 eV at 17 of 24 sites, fell at six, by up to 0.3 eV (about 25% of r²SCAN's gap), and rose at one, by 0.4. A site then also starts from the whole cell's other minima, which lowered about one in eight, by a median of 0.3 eV and up to 1.2. Others may be missed by as much. In cells eight times as large, 20 forms with two electrons trapped beside one H were relaxed again too. Five of the nine whose filled level lay over r²SCAN's conduction edge or within 0.3 eV of it gave them to the band, but none of 11 deeper ones. With their electrons kept, their levels moved by 0.05 eV (root mean square; 3% of r²SCAN's gap). With the hydroxyl, 13 r²SCAN levels differed in VASP by 0.02 eV (2% of the gap), and 11 lay on average 0.57 eV over the RPA's, HSE06's 0.36 over, DD-PBE0's 0.04 under and HISS's 0.06 over (19, 12, 1 and 2% of G₀W₀'s gap). The correction for images puts its whole charge at the H, which by a model of two point charges lowers its level by about 0.02 eV.", "lab_check": "We found no measured thermodynamic level or formation energy of this defect in an amorphous film, so those and their trends with composition are unchecked. r²SCAN and HSE06 make H a shallow donor in crystalline ZnO, In₂O₃ and β-Ga₂O₃, as H or muonium is observed to be, while DD-PBE0 and HISS put its (+1/−1) level 0.3 eV under β-Ga₂O₃'s conduction edge. In dense amorphous InGaZnO₄ each method makes the lowest H⁺ stabler than the lowest H⁻ up to the conduction edge, in all eight cells, and in HSE06 no neutral atom was stable at any of 58 sites, as measured carriers and muons imply. A hydroxyl beside two trapped electrons, which was searched after that check, is stabler than the cell's lowest H⁺ at the edge in one of them in DD-PBE0 and HISS, and in none in r²SCAN or HSE06. With no bar set, H⁻'s filled level there (at the 50 or so sites where it stood out from the valence band) was on average 27% shallower in HSE06 than a measured state that grows with H but may be OH's, and 3 to 6% deeper in HISS and DD-PBE0. Five of hydrogen's harmonic wavenumbers in crystalline ZnO and In₂O₃ were 5.3% from measured ones in r²SCAN (root mean square, with the stretches' anharmonicity taken out), which just misses our bar of 5%. HSE06's gap of amorphous InGaZnO₄ is 21% under measured ones, and DD-PBE0's and HISS's are 8 to 9% over.", "cell": {"atoms": "In24 Ga24 Zn24 O96", "side_Å": 12.87, "film's_density_g/cm³": 5.75}, "site": "cell 4, site 79, an O that was chosen at random, apart from its cell's others", "cell's_gap_eV": {"r²SCAN": 1.23, "HSE06": 2.37, "DD-PBE0": 3.34, "HISS": 3.25, "HSE06, relaxed": 2.43}, "calculated_static_permittivity_in_the_correction": 12.3, "charges": [{"charge": "+1", "starting_structures": "59, of which 17 went to another place or bonding", "hydrogen_is": "a hydroxyl", "hydrogen": [{"nearest_O_Å": 0.974, "next_O_Å": 2.35, "between_those_O_Å": 2.88, "nearest_O's_metals": "Ga at 1.85 Å (4 O), Zn at 2.00 Å (4 O)", "Bader_charge_e": 0.62}], "from_the_chosen_site_Å": 3.78, "film's_change": {"furthest_move": "O by 0.80 Å", "move_over_0.5_Å": "1 O", "bonds_broken": "1 In–O and 1 Ga–O", "bonds_made": "1 Ga–O and 1 Zn–O"}, "atoms_within_3.5_Å_xyz": "H 0.00 0.00 0.00; O 0.19 -0.23 -0.93; O 1.08 1.96 0.72; Ga 0.38 1.33 -1.90; Zn 1.89 -1.26 -1.12; O -2.05 0.02 1.61; O 0.56 -0.58 2.51; O -1.17 2.22 -1.49; O 1.33 -2.60 0.24; O -1.75 -2.40 -0.41; Ga -2.87 -1.21 0.53; Ga 1.52 -2.11 2.11; In -0.46 3.33 0.33; In 2.10 0.99 2.46; Ga -1.12 -0.13 3.28", "H's_wavenumbers_cm⁻¹": [3621, 977, 682], "formation_energy_eV": {"r²SCAN": -0.96, "HSE06": -0.84, "DD-PBE0": -0.47, "HISS": -0.62, "HSE06, relaxed": -0.81}, "of_which_the_images'_correction_in_r²SCAN_eV": 0.11, "to_add_for_a_free_energy_eV": {"for its H, against 0.05 bar of H₂": {"250 °C": 0.57}}}, {"charge": "0", "searched_without": "any start from the hydroxyl beside trapped electrons, which with one electron may be a form too, and the lowest", "starting_structures": "2, of which 1 trapped their charge elsewhere in the film and 1 gave electrons to the conduction band", "no_form": "r²SCAN found none here, and the hybrids weren't tried."}, {"charge": "−1", "searched_as": "H⁻ on metal", "starting_structures": "45, of which 14 went to another place or bonding and 2 gave electrons to the conduction band", "hydrogen_is": "H on metal", "hydrogen": [{"nearest_O_Å": 2.462, "its_metals": "Ga at 1.67 Å (4 O), In at 2.34 Å (5 O)", "Bader_charge_e": -0.49}], "from_the_chosen_site_Å": 3.0, "film's_change": {"furthest_move": "O by 0.36 Å"}, "atoms_within_3.5_Å_xyz": "H 0.00 0.00 0.00; Ga -0.96 -1.36 -0.02; In 1.15 2.04 -0.05; O 2.37 0.31 -0.58; O 0.34 -2.16 -1.17; O -0.87 2.26 -0.61; O -2.51 -0.17 -0.13; Ga 1.61 -0.92 -1.73; Ga -2.06 1.49 0.63; O -0.86 -1.73 1.79; O 1.63 1.42 1.96; O -1.39 1.08 2.36; O 0.70 0.23 -2.88; Zn -0.95 1.65 -2.43; Ga 0.53 0.85 3.28", "H's_wavenumbers_cm⁻¹": [1540, 941, 678], "highest_filled_Kohn–Sham_level_with_over_8%_on_H,_where_near_or_over_the_valence_edge_eV": {"r²SCAN": -0.93, "HSE06": -1.79, "DD-PBE0": -2.72, "HISS": -2.56, "HSE06, relaxed": -1.77}, "formation_energy_eV": {"r²SCAN": 1.77, "HSE06": 1.69, "DD-PBE0": 1.3, "HISS": 1.46, "HSE06, relaxed": 1.66}, "of_which_the_images'_correction_in_r²SCAN_eV": 0.12, "to_add_for_a_free_energy_eV": {"for its H, against 0.05 bar of H₂": {"100 °C": 0.31, "250 °C": 0.43}}}, {"charge": "−1", "searched_as": "a hydroxyl beside two trapped electrons", "starting_structures": "94, of which 54 gave electrons to the conduction band and 20 went to another place or bonding. The structure given was relaxed from a minimum of another search in this cell", "hydrogen_is": "a hydroxyl", "hydrogen": [{"nearest_O_Å": 0.982, "next_O_Å": 1.93, "between_those_O_Å": 2.9, "nearest_O's_metals": "Ga at 1.95 Å (4 O), Zn at 2.05 Å (4 O), Zn at 2.33 Å (3 O)", "Bader_charge_e": 0.6}], "trapped_electrons": {"of_the_highest_filled_level": "In with 4 O has 22% (and gains 0.67 e), Zn with 3 O has 19% (and gains 0.39 e)", "closest_of_those_metals": "In–Zn at 2.59 Å, against 4.33 in the perfect film"}, "from_the_chosen_site_Å": 2.95, "film's_change": {"furthest_move": "Zn by 1.01 Å", "move_over_0.5_Å": "3 Zn, 3 In, 5 O and 1 Ga", "bonds_broken": "4 In–O, 1 Ga–O and 4 Zn–O", "bonds_made": "3 In–O and 2 Zn–O"}, "atoms_within_3.5_Å_xyz": "H 0.00 0.00 0.00; O 0.10 0.34 -0.92; O -0.19 -0.33 1.89; Zn -2.09 -0.18 0.89; Zn 1.63 -0.74 -1.75; Zn 0.79 2.39 -0.04; Ga -1.38 0.20 -2.18; O -2.64 -0.33 -1.00; Ga 1.03 -1.76 2.17; O 1.54 1.88 1.79; O -1.49 -2.77 0.21; Ga 0.20 1.28 2.92; O 3.17 -0.05 -0.76; O 1.26 -2.59 -1.62; O 2.41 -2.20 1.03; O -2.85 1.67 1.03; In -0.88 -2.91 -1.73", "H's_wavenumbers_cm⁻¹": [3377, 1015, 828], "trapped_electrons'_Kohn–Sham_level_eV": {"r²SCAN": -0.23, "HSE06": -0.77, "DD-PBE0": -1.62, "HISS": -1.24, "HSE06, relaxed": -0.92}, "formation_energy_eV": {"r²SCAN": 1.1, "HSE06": 0.8, "DD-PBE0": 0.4, "HISS": 0.41, "HSE06, relaxed": 0.75}, "of_which_the_images'_correction_in_r²SCAN_eV": 0.1, "relaxed_at_+1,_in_r²SCAN_at_the_lower_cutoff": {"over_the_form_given_at_+1_eV": 0.8, "film's_furthest_atom_from_its_first_place_Å": 0.75}}], "level_(+1/−1)_from_the_conduction_edge_eV": {"r²SCAN": 1.03, "HSE06": 0.82, "DD-PBE0": 0.43, "HISS": 0.52, "HSE06, relaxed": 0.78}, "that_level_with_each_form_at_−1_eV": {"searched as H⁻ on metal": {"r²SCAN": 1.37, "HSE06": 1.27, "DD-PBE0": 0.88, "HISS": 1.04, "HSE06, relaxed": 1.23}, "searched as a hydroxyl beside two trapped electrons": {"r²SCAN": 1.03, "HSE06": 0.82, "DD-PBE0": 0.43, "HISS": 0.52, "HSE06, relaxed": 0.78}}, "stable_charge_at_the_conduction_edge,_before_any_hop": {"r²SCAN": "+1", "HSE06": "+1", "DD-PBE0": "+1", "HISS": "+1", "HSE06, relaxed": "+1"}, "those_methods_agree_on_it": true, "notes": ["At charge +1, it settled outside the places or the bonding that were searched, and the values are for where it went.", "In the second form at −1, in r²SCAN, the highest filled level lies over the conduction edge or within 0.3 eV of it, so in a larger cell the band may take its electrons."], "note_on_the_runs": "A run of rough relaxations has up to four, with the time of all and the steps of the longest.", "run_times": ["rough r²SCAN relaxations of a search, in our DFT code, 30 runs (168 to 169 atoms): 53 to 508 s each on 8 vCPUs (AMD EPYC, Intel Xeon).", "relaxations with a learned potential, and not DFT, 2 runs (169 atoms): 4 to 6 s each on one shared H100.", "rough r²SCAN relaxations of a search, in our DFT code, 31 runs (168 to 169 atoms): 79 to 2,892 s each on 4 vCPUs (AMD EPYC, Intel Xeon).", "r²SCAN relaxation and single point, in our DFT code, 5 runs (168 to 169 atoms): 145 to 272 s each on 8 vCPUs (AMD EPYC, Intel Xeon).", "single points in HSE06, DD-PBE0, HISS, with the search for lower states, in our DFT code, 2 runs (169 atoms): 43 to 55 s each on one H100.", "HSE06 relaxation and single point, in our DFT code, 2 runs (169 atoms): 25 s each on one H100.", "r²SCAN force constants by finite differences, in our DFT code, 3 runs (169 atoms): 228 to 696 s each on 8 vCPUs (AMD EPYC, Intel Xeon).", "single points in HSE06, DD-PBE0, HISS, with the search for lower states, in our DFT code, 2 runs (168 to 169 atoms): 38 s each on one H200.", "HSE06 relaxation and single point, in our DFT code, 2 runs (168 to 169 atoms): 20 to 24 s each on one H200.", "the molecule H₂ in each method, in our DFT code (2 atoms): 52 s on one H200.", "r²SCAN relaxation and single point, in our DFT code (168 atoms): 19 s on one H200.", "single points in r²SCAN, HSE06, DD-PBE0, HISS, with the search for lower states, in our DFT code (168 atoms): 122 s on one H200.", "single points in HSE06, with the search for lower states, in our DFT code (168 atoms): 40 s on one H200."]}